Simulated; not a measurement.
{"formula": "MgZn2O3", "space_group": "Immm", "property": "relaxed structure and formation energy", "method": {"name": "r²SCAN", "program": "dft", "known_error": "On oxides and halides in our tests, it missed measured formation enthalpies by 0.07 eV per atom and volumes by 1% on average. Its competing phases and elements may have used one too. Put on one zero, their energies agreed within 0.13 meV per atom in nine of ten, but about one magnetic run in fifty ended in another state."}, "notes": ["A learned potential took the relaxation's first steps, and DFT finished it. No distortion of lower symmetry was looked for, except any that an order of spins or orbitals brings, so the crystal may be unstable against one.", "The hull is built from a list of measured and predicted phases of these elements, in the same method. Most of those were relaxed by a learned potential and then loosely by DFT, which in a few left the potential's cell as it was.", "A label such as O1 counts that element's sites, in the structure's order.", "The formation energy is relative to hcp Mg, hcp Zn and O₂ molecules.", "The gap of an oxide of Zn, Cd, In or tetravalent Sn in r²SCAN is often half the real one."], "structure": {"cell": {"a": 3.007, "b": 4.246, "c": 9.005}, "sites": [["Mg", "2a", 0, 0, 0], ["Zn", "4i", 0, 0, 0.3324], ["O", "2d", 0.5, 0, 0.5], ["O", "4j", 0.5, 0, 0.1633]], "relaxed_in": "r²SCAN", "before_relaxation": {"source": "a calculated one from the Alexandria database", "space_group": "Immm", "cell": {"a": 3.053, "b": 4.309, "c": 9.143}, "sites": [["Mg", "2a", 0, 0, 0], ["Zn", "4i", 0, 0, 0.3322], ["O", "2d", 0.5, 0, 0.5], ["O", "4j", 0.5, 0, 0.1626]]}}, "values": {"formation_energy_eV_per_atom": -2.016, "energy_above_hull_meV_per_atom": 65, "cohesive_energy_eV_per_atom": 4.21, "band_gap_eV": 2.41, "gap_is_direct": false, "least_direct_gap_eV": 3.1, "density_g_per_cm3": 5.87, "volume_Å3_per_atom": 9.58, "magnetic_order": "none", "dimensions_of_bonding": 3, "is_polar": false, "nearest_neighbours_Å": {"Mg–O": 2.1, "Zn–O": 2.12}, "neighbours": {"Mg": "6 O (4 at 2.10 and 2 at 2.12 Å) [MgO₆ octahedron]", "Zn": "6 O (2 at 2.12, 2 at 2.13 and 2 at 2.14 Å) [ZnO₆ octahedron]", "O1": "2 Mg at 2.12 Å and 4 Zn at 2.13 Å", "O2": "2 Mg at 2.10 Å and 4 Zn (2 at 2.12 and 2 at 2.14 Å)"}, "shortest_distances_of_other_pairs_Å": {"Mg–Zn": 2.99, "Zn–Zn": 2.99, "Mg–Mg": 3.01}, "lowest_mixture_of_other_formulas": [{"formula": "ZnO", "space_group": "P6_3mc", "share_of_atoms": 0.667, "formation_energy_eV_per_atom": -1.636, "structure_is_from": "the Materials Project"}, {"formula": "MgO", "space_group": "Fm-3m", "share_of_atoms": 0.333, "formation_energy_eV_per_atom": -2.973, "structure_is_from": "the Materials Project"}], "energy_above_that_mixture_meV_per_atom": 65}, "measured": ["Measured on MgZn2O3 (alloy, P63mc): band gap 3.99 eV (film, optical transmission)."], "notes_on_the_results": {"notes": ["Through its 6 O, Mg shares edges with 2 Mg and 10 Zn, and corners with 2 Mg (Mg–O–Mg 180°) and 4 Zn. Through its 6 O, Zn shares edges with 5 Mg and 7 Zn, and corners with 2 Mg and 4 Zn (Zn–O–Zn 178 to 180°).", "Another structure of this formula, one from Alexandria in space group Cc, lies 18 meV per atom below the crystal. That structure has a formation energy of −2.035 eV per atom and 11.8 Å³ per atom, and is listed with 12 atoms in its primitive cell. On its own mesh of k-points, that structure's gap is 2.0 eV in r²SCAN.", "No moments survive from a start with parallel spins.", "The band gap is indirect, from a point near k = (0, 0.57, 0) to Γ. The least direct gap lies at Γ. Here k is in the reciprocal axes of the conventional cell."]}, "run_times": {"relaxation_and_ground_state": ["The learned potential PET-MAD, first guess at the structure, which DFT may not use (6 atoms): 9 s on 4 vCPUs (AMD EPYC).", "r²SCAN single point, 2 runs (6 atoms): 6 s (144 k-points, spin-polarised) and 8 s (576 k-points) on 4 vCPUs (AMD EPYC).", "r²SCAN relaxation (6 atoms, 144 k-points, 4 steps): 8 s on 4 vCPUs (AMD EPYC).", "r²SCAN single point with band energies, 2 runs (6 atoms, 144 k-points): 5 s (bands at 10 k-points) and 10 s (bands at 176 k-points) on 4 vCPUs (AMD EPYC).", "Together these used 3.1 vCPU-minutes."]}}